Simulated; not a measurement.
{"formula": "Sc5PS4", "space_group": "Immm", "property": "Bader charges", "method": {"name": "r²SCAN, with Bader's analysis of the density", "program": "our DFT code", "known_error": "In our tests on over 100 crystals, our DFT code's and VASP's mean charges of an element differed by 0.01 e in the median, and by about 0.3 e at most, in perchlorates, where our DFT code's match a calculation with all the electrons."}, "notes": ["A Bader charge is not an oxidation state: in a salt it's usually smaller, and in an alloy it also counts how the atoms share the space.", "Our own script averages the atoms' charges, and gives any maximum of the density on a bond between two like atoms of a non-metal or metalloid to those atoms.", "Electrons between the atoms, as in an electride, count as an atom's unless the density has a maximum there."], "structure": {"cell": {"a": 3.702, "b": 5.224, "c": 18.516}, "sites": [["Sc", "2a", 0, 0, 0], ["Sc", "4i", 0, 0, 0.2007], ["Sc", "4i", 0, 0, 0.4025], ["P", "2d", 0.5, 0, 0.5], ["S", "4j", 0.5, 0, 0.1011], ["S", "4j", 0.5, 0, 0.2999]], "relaxed_in": "r²SCAN", "starting_structure": "a calculated one from the Alexandria database"}, "values": {"mean_charges_e": {"Sc": 1.65, "P": -1.91, "S": -1.59}, "mean_basin_volumes_Å3": {"Sc": 10.7, "P": 26.5, "S": 24.8}}, "ground_state": {"method": "r²SCAN", "program": "our DFT code", "energy_above_hull_meV_per_atom": 9, "magnetic_order": "none"}, "run_times": {"this_property": ["Our DFT code, r²SCAN single point with Bader charges (10 atoms, 480 k-points): 25 s on 4 vCPUs (AMD EPYC)."]}}